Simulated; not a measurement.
{"formula": "Ca11Cu4In9", "space_group": "Cmmm", "property": "relaxed structure and formation energy", "method": {"name": "r²SCAN", "program": "dft", "known_error": "On alloys and other crystals with few anions or none in our tests, it missed measured formation enthalpies by 0.05 eV per atom and volumes by 1.5% on average. Its competing phases and elements may have used any of our builds. Put on one zero, their energies agreed within 0.13 meV per atom in nine of ten, but about one magnetic run in fifty ended in another state."}, "notes": ["A learned potential took the relaxation's first steps, and DFT finished it. No distortion of lower symmetry was looked for, except any that an order of spins or orbitals brings, so the crystal may be unstable against one.", "The hull is built from a list of measured and predicted phases of these elements, in the same method. Most of those were relaxed by a learned potential and then loosely by DFT, which in a few left the potential's cell as it was.", "In our tests the cohesive energies of 22 transition metals missed by 0.4 eV per atom on average, and a compound carries its elements' errors in proportion.", "The states at the Fermi level are averaged over about 0.1 eV.", "A label such as Ca1 counts that element's sites, in the structure's order.", "The formation energy is relative to fcc Ca, fcc Cu and tetragonal In.", "Our list of phases has no other structure of this formula, so none was compared."], "values": {"formation_energy_eV_per_atom": -0.435, "energy_above_hull_meV_per_atom": 39, "cohesive_energy_eV_per_atom": 2.94, "band_gap_eV": 0.0, "states_at_fermi_level_per_eV_per_atom": 0.44, "unenhanced_sommerfeld_coefficient_mJ_per_K2_per_mol_of_atoms": 1.04, "density_g_per_cm3": 4.69, "volume_Å3_per_atom": 25.48, "magnetic_order": "none", "dimensions_of_bonding": 3, "is_polar": false, "nearest_neighbours_Å": {"Ca–Cu": 2.9, "Cu–In": 2.92, "Ca–In": 3.22}, "neighbours": {"Ca1": "8 In at 3.32 Å and 4 Ca (2 at 3.63 and 2 at 3.68 Å) [cuboctahedron]", "Ca2 and Ca4": "4 Cu at 3.00 Å and 6 In at 3.33 to 3.36 Å", "Ca3": "8 In (4 at 3.40 and 4 at 3.60 Å) and 5 Ca (2 at 3.53, 1 at 3.63 and 2 at 3.68 Å)", "Ca5": "2 Cu at 2.90 Å (79° apart), 6 In (2 at 3.22, 2 at 3.27 and 2 at 3.48 Å) and 4 Ca (1 at 3.42, 1 at 3.53 and 2 at 3.68 Å)", "Cu": "6 Ca (2 at 2.90 and 4 at 3.00 Å) and 3 In (1 at 2.92, 1 at 2.93 and 1 at 3.28 Å)", "In1": "4 Cu at 3.28 Å, 8 Ca (4 at 3.33 and 4 at 3.35 Å) and 2 In at 3.68 Å", "In2 and In3": "1 Cu at 2.92 to 2.93 Å, 3 In (1 at 3.03 to 3.09 and 2 at 3.68 Å) and 8 Ca at 3.22 to 3.60 Å [distorted anticuboctahedron]"}, "shortest_distances_of_other_pairs_Å": {"Cu–Cu": 3.68}, "lowest_mixture_of_other_formulas": [{"formula": "CaIn", "space_group": "I4/mmm", "share_of_atoms": 0.65, "formation_energy_eV_per_atom": -0.586, "structure_is_from": "the Materials Project"}, {"formula": "CaCu5", "space_group": "P6/mmm", "share_of_atoms": 0.2, "formation_energy_eV_per_atom": -0.115, "structure_is_from": "the Materials Project"}, {"formula": "Ca2In", "space_group": "Pnma", "share_of_atoms": 0.15, "formation_energy_eV_per_atom": -0.468, "structure_is_from": "the Materials Project"}], "energy_above_that_mixture_meV_per_atom": 39}, "structure": {"cell": {"a": 14.882, "b": 22.35, "c": 3.677}, "sites": [["Ca", "2a", 0, 0, 0], ["Ca", "4g", 0.3115, 0, 0], ["Ca", "4i", 0, 0.1623, 0], ["Ca", "4i", 0, 0.3759, 0], ["Ca", "8p", 0.2366, 0.174, 0], ["Cu", "8q", 0.1562, 0.3964, 0.5], ["In", "2c", 0.5, 0, 0.5], ["In", "8q", 0.1017, 0.271, 0.5], ["In", "8q", 0.154, 0.0692, 0.5]], "relaxed_in": "r²SCAN", "before_relaxation": {"source": "a calculated one from the Alexandria database", "space_group": "Cmmm", "cell": {"a": 14.89, "b": 22.311, "c": 3.785}, "sites": [["Ca", "2a", 0, 0, 0], ["Ca", "4g", 0.3077, 0, 0], ["Ca", "4i", 0, 0.1631, 0], ["Ca", "4i", 0, 0.3729, 0], ["Ca", "8p", 0.239, 0.1729, 0], ["Cu", "8q", 0.1536, 0.3983, 0.5], ["In", "2c", 0.5, 0, 0.5], ["In", "8q", 0.1031, 0.2687, 0.5], ["In", "8q", 0.1514, 0.0703, 0.5]]}}, "notes_on_the_results": {"notes": ["The relaxed crystal is itself among the listed phases, one from Alexandria.", "No moments survive from a start with parallel spins."]}, "run_times": {"relaxation_and_ground_state": ["The learned potential PET-MAD, first guess at the structure, which DFT may not use (24 atoms): 15 s on 4 vCPUs (AMD EPYC).", "r²SCAN single point, 2 runs (24 atoms): 40 s (56 k-points, light settings) and 71 s (18 k-points, spin-polarised) on 4 vCPUs (Intel Xeon).", "r²SCAN single point, 2 runs (24 atoms): 23 s (56 k-points, spin-polarised, light settings) and 40 s (168 k-points) on 16 vCPUs (Intel Xeon).", "r²SCAN relaxation, 2 runs (24 atoms): 36 s (64 k-points, 4 steps) and 38 s (168 k-points, 5 steps) on 16 vCPUs.", "r²SCAN single point with band energies (24 atoms, 99 k-points, bands at 94 k-points): 73 s on 16 vCPUs (Intel Xeon).", "Together these used 64 vCPU-minutes."]}}